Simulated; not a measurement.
{"series": "Quadrupole couplings: oxygen vacancies in amorphous In–Ga–Zn oxides with In:Ga = 5:1", "what_changes": "Zn's share of the cations, and the rate of cooling where the members' names differ in it", "about": "These values are gathered from the members' own records, and the series may have further members that aren't given here. A pair of members is compared in the methods that have both. The methods disagree on it if two put it in opposite orders, each by more than any stated margin, and it's otherwise too close to tell if one is within that margin. Signs are counted likewise. A percentage is null where the mean size is within the margin. Agreement between methods doesn't show that they're right.", "quantities": [{"quantity": "the mean over a film of the size of ¹¹⁵In's C_Q at a metal with a share of the trapped electrons at charge 0, in MHz", "methods_and_checks": ["Plane-wave PAW DFT in VASP 6.6.1, with the potentials In_d, Ga_d_GW, Zn, O and H, at 450 eV, in a periodic amorphous cell of about 72 metal atoms, made self-consistent at the one k-point (¼, ¼, ¼). Each run begins with a rough one in PBEsol, which in a charged cell gives a BRMIX warning, as it starts from neutral atoms. Every run is a single point at a structure that r²SCAN relaxed in our DFT code, in a cell that a learned potential had quenched. A defect's structure is a minimum from a search about one site. It needn't be the lowest there, nor its charge the stable one. The cell has one defect for about 100 O, and a uniform background cancels any charge. Its O are matched to the perfect film's by the least movement, which also names any vacant site, and a distance from the defect is from the nearest of that site and its H. r²SCAN and LAK are meta-GGAs, and HSE06 is a screened hybrid. A quadrupole coupling, as NMR sees it, is C_Q = eQV_zz/h, where V_zz is the largest principal value in size of the electric field gradient at the nucleus, with the atoms at rest and no spin. η is that tensor's asymmetry, from 0 to 1, and near 1 the sign of C_Q means little. Q is 2.85783 for ²H, −25.58 for ¹⁷O, 772 for ¹¹⁵In, 107 for ⁷¹Ga and 122 for ⁶⁷Zn, in mb (Pyykkö, Mol. Phys. 116, 1328, 2018), the last good to 8%. The cores are frozen, so their polarisation is left out. The atoms described are any H, any hydroxyl's O, the nearest metal to any H on metal and, where electrons are trapped, the nearby metal or pair of metals whose spheres gain most s electrons in r²SCAN. Beside an H, those must also match the metals that hold the electrons in our DFT code. If that leaves no O or no metal, the most changed one is added, which is that within 4 Å whose 1s level the defect moves most, up or down. In, Ga and Zn count as bonded to O within 2.65, 2.35 and 2.5 Å, and to H within 2.45, 2.2 and 2.25, and H to O within 1.3. Against PySCF's r²SCAN with all electrons in 11 small molecules, the gradients at In, Ga and Zn were on average 10 to 12% too small with the usual potentials, and 2 to 4% with semicore ones, which free the next s and p shells. With either they were about 4% too small at O, and 3% too large at H. In four cells of amorphous InGaZnO₄, semicore potentials raised In's by 10%, Ga's by 9% and Zn's by 4%. No value here is corrected for that. In five defects' cells with the usual potentials, a cutoff of 600 eV or four k-points moved an element's in r²SCAN by under 1% on average. No larger cell was tried, and no second code has repeated a film. Against seven measured couplings of Zn, Ga and O in crystalline oxides and hydroxides, r²SCAN's median miss was 20%, which misses our bar of 15%, LAK's 20% and HSE06's 18%. r²SCAN's were 20 to 26% too small at three Ga, 43% at the one Zn, and up to 17% too large at three O. With semicore potentials, which we tried afterwards, its median miss was 18%. We found none at In or H, or in a film. Sites with no such form, which can be most of them, give no value. Two sites that lead to one form count once, and a quantity is over those that have it in all its methods. The methods share their atoms, so they can agree on a difference that is only the sample's scatter."], "members": [{"member": "In:Ga:Zn = 5:1:3, cooled at 10 K/ps", "note": "Over 22 values, with a standard error of about 16. In 7, the form is shallow in r²SCAN, and may ionise in a larger cell. In 2, the form relaxes to another structure in HSE06.", "r²SCAN": 203.0, "LAK": 209.0, "HSE06": 216.0}, {"member": "In:Ga:Zn = 5:1:6, cooled at 10 K/ps", "note": "Over 25 values, with a standard error of about 16. In 3, the form is shallow in r²SCAN, and may ionise in a larger cell. In 5, the form leaves a lasting rearrangement of the film.", "r²SCAN": 239.0, "LAK": 247.0, "HSE06": 256.0}], "agreement": {"margin": 22.0, "all methods": {"on_each_member's_sign": {"agree": 2, "disagree": 0}, "on_each_pair's_order": {"agree": 1, "disagree": 0}}, "LAK against r²SCAN": {"on_each_member's_sign": {"agree": 2, "disagree": 0}, "on_each_pair's_order": {"agree": 1, "disagree": 0}, "mean_difference": 7.0, "mean_absolute_difference_as_percent_of_the_mean_size": 3.2, "mean_absolute_difference_in_changes_between_members_as_percent_of_their_mean_size": 5.6}, "HSE06 against r²SCAN": {"on_each_member's_sign": {"agree": 2, "disagree": 0}, "on_each_pair's_order": {"agree": 1, "disagree": 0}, "mean_difference": 15.0, "mean_absolute_difference_as_percent_of_the_mean_size": 6.8, "mean_absolute_difference_in_changes_between_members_as_percent_of_their_mean_size": 11.1}}}, {"quantity": "the mean over a film of the size of ¹¹⁵In's C_Q at the most changed metal within 4 Å at charge +2, in MHz", "methods_and_checks": ["Plane-wave PAW DFT in VASP 6.6.1, with the potentials In_d, Ga_d_GW, Zn, O and H, at 450 eV, in a periodic amorphous cell of about 72 metal atoms, made self-consistent at the one k-point (¼, ¼, ¼). Each run begins with a rough one in PBEsol, which in a charged cell gives a BRMIX warning, as it starts from neutral atoms. Every run is a single point at a structure that r²SCAN relaxed in our DFT code, in a cell that a learned potential had quenched. A defect's structure is a minimum from a search about one site. It needn't be the lowest there, nor its charge the stable one. The cell has one defect for about 100 O, and a uniform background cancels any charge. Its O are matched to the perfect film's by the least movement, which also names any vacant site, and a distance from the defect is from the nearest of that site and its H. r²SCAN and LAK are meta-GGAs, and HSE06 is a screened hybrid. A quadrupole coupling, as NMR sees it, is C_Q = eQV_zz/h, where V_zz is the largest principal value in size of the electric field gradient at the nucleus, with the atoms at rest and no spin. η is that tensor's asymmetry, from 0 to 1, and near 1 the sign of C_Q means little. Q is 2.85783 for ²H, −25.58 for ¹⁷O, 772 for ¹¹⁵In, 107 for ⁷¹Ga and 122 for ⁶⁷Zn, in mb (Pyykkö, Mol. Phys. 116, 1328, 2018), the last good to 8%. The cores are frozen, so their polarisation is left out. The atoms described are any H, any hydroxyl's O, the nearest metal to any H on metal and, where electrons are trapped, the nearby metal or pair of metals whose spheres gain most s electrons in r²SCAN. Beside an H, those must also match the metals that hold the electrons in our DFT code. If that leaves no O or no metal, the most changed one is added, which is that within 4 Å whose 1s level the defect moves most, up or down. In, Ga and Zn count as bonded to O within 2.65, 2.35 and 2.5 Å, and to H within 2.45, 2.2 and 2.25, and H to O within 1.3. Against PySCF's r²SCAN with all electrons in 11 small molecules, the gradients at In, Ga and Zn were on average 10 to 12% too small with the usual potentials, and 2 to 4% with semicore ones, which free the next s and p shells. With either they were about 4% too small at O, and 3% too large at H. In four cells of amorphous InGaZnO₄, semicore potentials raised In's by 10%, Ga's by 9% and Zn's by 4%. No value here is corrected for that. In five defects' cells with the usual potentials, a cutoff of 600 eV or four k-points moved an element's in r²SCAN by under 1% on average. No larger cell was tried, and no second code has repeated a film. Against seven measured couplings of Zn, Ga and O in crystalline oxides and hydroxides, r²SCAN's median miss was 20%, which misses our bar of 15%, LAK's 20% and HSE06's 18%. r²SCAN's were 20 to 26% too small at three Ga, 43% at the one Zn, and up to 17% too large at three O. With semicore potentials, which we tried afterwards, its median miss was 18%. We found none at In or H, or in a film. Sites with no such form, which can be most of them, give no value. Two sites that lead to one form count once, and a quantity is over those that have it in all its methods. The methods share their atoms, so they can agree on a difference that is only the sample's scatter."], "members": [{"member": "In:Ga:Zn = 5:1:3, cooled at 10 K/ps", "note": "Over 13 values, with a standard error of about 19. In 4, the form leaves a lasting rearrangement of the film. In 1, the form relaxes to another structure in HSE06. In 4, the form lies over another that a wider search found at its site.", "r²SCAN": 267.0, "LAK": 263.0, "HSE06": 282.0}, {"member": "In:Ga:Zn = 5:1:6, cooled at 10 K/ps", "note": "Over 14 values, with a standard error of about 34. In 5, the form leaves a lasting rearrangement of the film. In 1, the form relaxes to another structure in HSE06. In 1, the form lies over another that a wider search found at its site.", "r²SCAN": 288.0, "LAK": 285.0, "HSE06": 307.0}], "agreement": {"margin": 49.0, "all methods": {"on_each_member's_sign": {"agree": 2, "disagree": 0}, "on_each_pair's_order": {"agree": 0, "disagree": 0, "too_close_to_tell": 1}}, "LAK against r²SCAN": {"on_each_member's_sign": {"agree": 2, "disagree": 0}, "on_each_pair's_order": {"agree": 0, "disagree": 0, "too_close_to_tell": 1}, "mean_difference": -3.5, "mean_absolute_difference_as_percent_of_the_mean_size": 1.3, "mean_absolute_difference_in_changes_between_members_as_percent_of_their_mean_size": null}, "HSE06 against r²SCAN": {"on_each_member's_sign": {"agree": 2, "disagree": 0}, "on_each_pair's_order": {"agree": 0, "disagree": 0, "too_close_to_tell": 1}, "mean_difference": 17.0, "mean_absolute_difference_as_percent_of_the_mean_size": 6.1, "mean_absolute_difference_in_changes_between_members_as_percent_of_their_mean_size": null}}}, {"quantity": "the mean over a film of the size of ¹⁷O's C_Q at the most changed O within 4 Å at charge +2, in MHz", "methods_and_checks": ["Plane-wave PAW DFT in VASP 6.6.1, with the potentials In_d, Ga_d_GW, Zn, O and H, at 450 eV, in a periodic amorphous cell of about 72 metal atoms, made self-consistent at the one k-point (¼, ¼, ¼). Each run begins with a rough one in PBEsol, which in a charged cell gives a BRMIX warning, as it starts from neutral atoms. Every run is a single point at a structure that r²SCAN relaxed in our DFT code, in a cell that a learned potential had quenched. A defect's structure is a minimum from a search about one site. It needn't be the lowest there, nor its charge the stable one. The cell has one defect for about 100 O, and a uniform background cancels any charge. Its O are matched to the perfect film's by the least movement, which also names any vacant site, and a distance from the defect is from the nearest of that site and its H. r²SCAN and LAK are meta-GGAs, and HSE06 is a screened hybrid. A quadrupole coupling, as NMR sees it, is C_Q = eQV_zz/h, where V_zz is the largest principal value in size of the electric field gradient at the nucleus, with the atoms at rest and no spin. η is that tensor's asymmetry, from 0 to 1, and near 1 the sign of C_Q means little. Q is 2.85783 for ²H, −25.58 for ¹⁷O, 772 for ¹¹⁵In, 107 for ⁷¹Ga and 122 for ⁶⁷Zn, in mb (Pyykkö, Mol. Phys. 116, 1328, 2018), the last good to 8%. The cores are frozen, so their polarisation is left out. The atoms described are any H, any hydroxyl's O, the nearest metal to any H on metal and, where electrons are trapped, the nearby metal or pair of metals whose spheres gain most s electrons in r²SCAN. Beside an H, those must also match the metals that hold the electrons in our DFT code. If that leaves no O or no metal, the most changed one is added, which is that within 4 Å whose 1s level the defect moves most, up or down. In, Ga and Zn count as bonded to O within 2.65, 2.35 and 2.5 Å, and to H within 2.45, 2.2 and 2.25, and H to O within 1.3. Against PySCF's r²SCAN with all electrons in 11 small molecules, the gradients at In, Ga and Zn were on average 10 to 12% too small with the usual potentials, and 2 to 4% with semicore ones, which free the next s and p shells. With either they were about 4% too small at O, and 3% too large at H. In four cells of amorphous InGaZnO₄, semicore potentials raised In's by 10%, Ga's by 9% and Zn's by 4%. No value here is corrected for that. In five defects' cells with the usual potentials, a cutoff of 600 eV or four k-points moved an element's in r²SCAN by under 1% on average. No larger cell was tried, and no second code has repeated a film. Against seven measured couplings of Zn, Ga and O in crystalline oxides and hydroxides, r²SCAN's median miss was 20%, which misses our bar of 15%, LAK's 20% and HSE06's 18%. r²SCAN's were 20 to 26% too small at three Ga, 43% at the one Zn, and up to 17% too large at three O. With semicore potentials, which we tried afterwards, its median miss was 18%. We found none at In or H, or in a film. Sites with no such form, which can be most of them, give no value. Two sites that lead to one form count once, and a quantity is over those that have it in all its methods. The methods share their atoms, so they can agree on a difference that is only the sample's scatter."], "members": [{"member": "In:Ga:Zn = 5:1:3, cooled at 10 K/ps", "note": "Over 27 values, with a standard error of about 0.27. In 13, the form leaves a lasting rearrangement of the film. In 1, the form relaxes to another structure in HSE06. In 7, the form lies over another that a wider search found at its site.", "r²SCAN": 3.25, "LAK": 3.05, "HSE06": 3.4}, {"member": "In:Ga:Zn = 5:1:6, cooled at 10 K/ps", "note": "Over 28 values, with a standard error of about 0.26. In 9, the form leaves a lasting rearrangement of the film. In 1, the form relaxes to another structure in HSE06. In 2, the form lies over another that a wider search found at its site.", "r²SCAN": 3.25, "LAK": 3.06, "HSE06": 3.4}], "agreement": {"margin": 0.38, "all methods": {"on_each_member's_sign": {"agree": 2, "disagree": 0}, "on_each_pair's_order": {"agree": 0, "disagree": 0, "too_close_to_tell": 1}}, "LAK against r²SCAN": {"on_each_member's_sign": {"agree": 2, "disagree": 0}, "on_each_pair's_order": {"agree": 0, "disagree": 0, "too_close_to_tell": 1}, "mean_difference": -0.195, "mean_absolute_difference_as_percent_of_the_mean_size": 6.0, "mean_absolute_difference_in_changes_between_members_as_percent_of_their_mean_size": null}, "HSE06 against r²SCAN": {"on_each_member's_sign": {"agree": 2, "disagree": 0}, "on_each_pair's_order": {"agree": 0, "disagree": 0, "too_close_to_tell": 1}, "mean_difference": 0.15, "mean_absolute_difference_as_percent_of_the_mean_size": 4.6, "mean_absolute_difference_in_changes_between_members_as_percent_of_their_mean_size": null}}}, {"quantity": "the mean over a film of the size of ¹⁷O's C_Q at the most changed O within 4 Å at charge 0, in MHz", "methods_and_checks": ["Plane-wave PAW DFT in VASP 6.6.1, with the potentials In_d, Ga_d_GW, Zn, O and H, at 450 eV, in a periodic amorphous cell of about 72 metal atoms, made self-consistent at the one k-point (¼, ¼, ¼). Each run begins with a rough one in PBEsol, which in a charged cell gives a BRMIX warning, as it starts from neutral atoms. Every run is a single point at a structure that r²SCAN relaxed in our DFT code, in a cell that a learned potential had quenched. A defect's structure is a minimum from a search about one site. It needn't be the lowest there, nor its charge the stable one. The cell has one defect for about 100 O, and a uniform background cancels any charge. Its O are matched to the perfect film's by the least movement, which also names any vacant site, and a distance from the defect is from the nearest of that site and its H. r²SCAN and LAK are meta-GGAs, and HSE06 is a screened hybrid. A quadrupole coupling, as NMR sees it, is C_Q = eQV_zz/h, where V_zz is the largest principal value in size of the electric field gradient at the nucleus, with the atoms at rest and no spin. η is that tensor's asymmetry, from 0 to 1, and near 1 the sign of C_Q means little. Q is 2.85783 for ²H, −25.58 for ¹⁷O, 772 for ¹¹⁵In, 107 for ⁷¹Ga and 122 for ⁶⁷Zn, in mb (Pyykkö, Mol. Phys. 116, 1328, 2018), the last good to 8%. The cores are frozen, so their polarisation is left out. The atoms described are any H, any hydroxyl's O, the nearest metal to any H on metal and, where electrons are trapped, the nearby metal or pair of metals whose spheres gain most s electrons in r²SCAN. Beside an H, those must also match the metals that hold the electrons in our DFT code. If that leaves no O or no metal, the most changed one is added, which is that within 4 Å whose 1s level the defect moves most, up or down. In, Ga and Zn count as bonded to O within 2.65, 2.35 and 2.5 Å, and to H within 2.45, 2.2 and 2.25, and H to O within 1.3. Against PySCF's r²SCAN with all electrons in 11 small molecules, the gradients at In, Ga and Zn were on average 10 to 12% too small with the usual potentials, and 2 to 4% with semicore ones, which free the next s and p shells. With either they were about 4% too small at O, and 3% too large at H. In four cells of amorphous InGaZnO₄, semicore potentials raised In's by 10%, Ga's by 9% and Zn's by 4%. No value here is corrected for that. In five defects' cells with the usual potentials, a cutoff of 600 eV or four k-points moved an element's in r²SCAN by under 1% on average. No larger cell was tried, and no second code has repeated a film. Against seven measured couplings of Zn, Ga and O in crystalline oxides and hydroxides, r²SCAN's median miss was 20%, which misses our bar of 15%, LAK's 20% and HSE06's 18%. r²SCAN's were 20 to 26% too small at three Ga, 43% at the one Zn, and up to 17% too large at three O. With semicore potentials, which we tried afterwards, its median miss was 18%. We found none at In or H, or in a film. Sites with no such form, which can be most of them, give no value. Two sites that lead to one form count once, and a quantity is over those that have it in all its methods. The methods share their atoms, so they can agree on a difference that is only the sample's scatter."], "members": [{"member": "In:Ga:Zn = 5:1:3, cooled at 10 K/ps", "note": "Over 21 values, with a standard error of about 0.26. In 5, the form is shallow in r²SCAN, and may ionise in a larger cell. In 3, the form relaxes to another structure in HSE06.", "r²SCAN": 4.14, "LAK": 3.87, "HSE06": 4.32}, {"member": "In:Ga:Zn = 5:1:6, cooled at 10 K/ps", "note": "Over 26 values, with a standard error of about 0.26. In 4, the form is shallow in r²SCAN, and may ionise in a larger cell. In 4, the form leaves a lasting rearrangement of the film.", "r²SCAN": 2.95, "LAK": 2.77, "HSE06": 3.09}], "agreement": {"margin": 0.37, "all methods": {"on_each_member's_sign": {"agree": 2, "disagree": 0}, "on_each_pair's_order": {"agree": 1, "disagree": 0}}, "LAK against r²SCAN": {"on_each_member's_sign": {"agree": 2, "disagree": 0}, "on_each_pair's_order": {"agree": 1, "disagree": 0}, "mean_difference": -0.225, "mean_absolute_difference_as_percent_of_the_mean_size": 6.3, "mean_absolute_difference_in_changes_between_members_as_percent_of_their_mean_size": 7.6}, "HSE06 against r²SCAN": {"on_each_member's_sign": {"agree": 2, "disagree": 0}, "on_each_pair's_order": {"agree": 1, "disagree": 0}, "mean_difference": 0.16, "mean_absolute_difference_as_percent_of_the_mean_size": 4.5, "mean_absolute_difference_in_changes_between_members_as_percent_of_their_mean_size": 3.4}}}, {"quantity": "the mean over a film of the size of ⁶⁷Zn's C_Q at a metal with a share of the trapped electrons at charge 0, in MHz", "methods_and_checks": ["Plane-wave PAW DFT in VASP 6.6.1, with the potentials In_d, Ga_d_GW, Zn, O and H, at 450 eV, in a periodic amorphous cell of about 72 metal atoms, made self-consistent at the one k-point (¼, ¼, ¼). Each run begins with a rough one in PBEsol, which in a charged cell gives a BRMIX warning, as it starts from neutral atoms. Every run is a single point at a structure that r²SCAN relaxed in our DFT code, in a cell that a learned potential had quenched. A defect's structure is a minimum from a search about one site. It needn't be the lowest there, nor its charge the stable one. The cell has one defect for about 100 O, and a uniform background cancels any charge. Its O are matched to the perfect film's by the least movement, which also names any vacant site, and a distance from the defect is from the nearest of that site and its H. r²SCAN and LAK are meta-GGAs, and HSE06 is a screened hybrid. A quadrupole coupling, as NMR sees it, is C_Q = eQV_zz/h, where V_zz is the largest principal value in size of the electric field gradient at the nucleus, with the atoms at rest and no spin. η is that tensor's asymmetry, from 0 to 1, and near 1 the sign of C_Q means little. Q is 2.85783 for ²H, −25.58 for ¹⁷O, 772 for ¹¹⁵In, 107 for ⁷¹Ga and 122 for ⁶⁷Zn, in mb (Pyykkö, Mol. Phys. 116, 1328, 2018), the last good to 8%. The cores are frozen, so their polarisation is left out. The atoms described are any H, any hydroxyl's O, the nearest metal to any H on metal and, where electrons are trapped, the nearby metal or pair of metals whose spheres gain most s electrons in r²SCAN. Beside an H, those must also match the metals that hold the electrons in our DFT code. If that leaves no O or no metal, the most changed one is added, which is that within 4 Å whose 1s level the defect moves most, up or down. In, Ga and Zn count as bonded to O within 2.65, 2.35 and 2.5 Å, and to H within 2.45, 2.2 and 2.25, and H to O within 1.3. Against PySCF's r²SCAN with all electrons in 11 small molecules, the gradients at In, Ga and Zn were on average 10 to 12% too small with the usual potentials, and 2 to 4% with semicore ones, which free the next s and p shells. With either they were about 4% too small at O, and 3% too large at H. In four cells of amorphous InGaZnO₄, semicore potentials raised In's by 10%, Ga's by 9% and Zn's by 4%. No value here is corrected for that. In five defects' cells with the usual potentials, a cutoff of 600 eV or four k-points moved an element's in r²SCAN by under 1% on average. No larger cell was tried, and no second code has repeated a film. Against seven measured couplings of Zn, Ga and O in crystalline oxides and hydroxides, r²SCAN's median miss was 20%, which misses our bar of 15%, LAK's 20% and HSE06's 18%. r²SCAN's were 20 to 26% too small at three Ga, 43% at the one Zn, and up to 17% too large at three O. With semicore potentials, which we tried afterwards, its median miss was 18%. We found none at In or H, or in a film. Sites with no such form, which can be most of them, give no value. Two sites that lead to one form count once, and a quantity is over those that have it in all its methods. The methods share their atoms, so they can agree on a difference that is only the sample's scatter."], "members": [{"member": "In:Ga:Zn = 5:1:3, cooled at 10 K/ps", "note": "Over 7 values, with a standard error of about 3.3. In 2, the form is shallow in r²SCAN, and may ionise in a larger cell. In 1, the form relaxes to another structure in HSE06.", "r²SCAN": 17.3, "LAK": 18.1, "HSE06": 18.3}, {"member": "In:Ga:Zn = 5:1:6, cooled at 10 K/ps", "note": "Over 9 values, with a standard error of about 1.7. In 1, the form is shallow in r²SCAN, and may ionise in a larger cell. In 1, the form leaves a lasting rearrangement of the film.", "r²SCAN": 15.1, "LAK": 15.6, "HSE06": 15.8}], "agreement": {"margin": 4.7, "all methods": {"on_each_member's_sign": {"agree": 2, "disagree": 0}, "on_each_pair's_order": {"agree": 0, "disagree": 0, "too_close_to_tell": 1}}, "LAK against r²SCAN": {"on_each_member's_sign": {"agree": 2, "disagree": 0}, "on_each_pair's_order": {"agree": 0, "disagree": 0, "too_close_to_tell": 1}, "mean_difference": 0.65, "mean_absolute_difference_as_percent_of_the_mean_size": 4.0, "mean_absolute_difference_in_changes_between_members_as_percent_of_their_mean_size": null}, "HSE06 against r²SCAN": {"on_each_member's_sign": {"agree": 2, "disagree": 0}, "on_each_pair's_order": {"agree": 0, "disagree": 0, "too_close_to_tell": 1}, "mean_difference": 0.85, "mean_absolute_difference_as_percent_of_the_mean_size": 5.2, "mean_absolute_difference_in_changes_between_members_as_percent_of_their_mean_size": null}}}, {"quantity": "the mean over a film of the size of ⁶⁷Zn's C_Q at the most changed metal within 4 Å at charge +2, in MHz", "methods_and_checks": ["Plane-wave PAW DFT in VASP 6.6.1, with the potentials In_d, Ga_d_GW, Zn, O and H, at 450 eV, in a periodic amorphous cell of about 72 metal atoms, made self-consistent at the one k-point (¼, ¼, ¼). Each run begins with a rough one in PBEsol, which in a charged cell gives a BRMIX warning, as it starts from neutral atoms. Every run is a single point at a structure that r²SCAN relaxed in our DFT code, in a cell that a learned potential had quenched. A defect's structure is a minimum from a search about one site. It needn't be the lowest there, nor its charge the stable one. The cell has one defect for about 100 O, and a uniform background cancels any charge. Its O are matched to the perfect film's by the least movement, which also names any vacant site, and a distance from the defect is from the nearest of that site and its H. r²SCAN and LAK are meta-GGAs, and HSE06 is a screened hybrid. A quadrupole coupling, as NMR sees it, is C_Q = eQV_zz/h, where V_zz is the largest principal value in size of the electric field gradient at the nucleus, with the atoms at rest and no spin. η is that tensor's asymmetry, from 0 to 1, and near 1 the sign of C_Q means little. Q is 2.85783 for ²H, −25.58 for ¹⁷O, 772 for ¹¹⁵In, 107 for ⁷¹Ga and 122 for ⁶⁷Zn, in mb (Pyykkö, Mol. Phys. 116, 1328, 2018), the last good to 8%. The cores are frozen, so their polarisation is left out. The atoms described are any H, any hydroxyl's O, the nearest metal to any H on metal and, where electrons are trapped, the nearby metal or pair of metals whose spheres gain most s electrons in r²SCAN. Beside an H, those must also match the metals that hold the electrons in our DFT code. If that leaves no O or no metal, the most changed one is added, which is that within 4 Å whose 1s level the defect moves most, up or down. In, Ga and Zn count as bonded to O within 2.65, 2.35 and 2.5 Å, and to H within 2.45, 2.2 and 2.25, and H to O within 1.3. Against PySCF's r²SCAN with all electrons in 11 small molecules, the gradients at In, Ga and Zn were on average 10 to 12% too small with the usual potentials, and 2 to 4% with semicore ones, which free the next s and p shells. With either they were about 4% too small at O, and 3% too large at H. In four cells of amorphous InGaZnO₄, semicore potentials raised In's by 10%, Ga's by 9% and Zn's by 4%. No value here is corrected for that. In five defects' cells with the usual potentials, a cutoff of 600 eV or four k-points moved an element's in r²SCAN by under 1% on average. No larger cell was tried, and no second code has repeated a film. Against seven measured couplings of Zn, Ga and O in crystalline oxides and hydroxides, r²SCAN's median miss was 20%, which misses our bar of 15%, LAK's 20% and HSE06's 18%. r²SCAN's were 20 to 26% too small at three Ga, 43% at the one Zn, and up to 17% too large at three O. With semicore potentials, which we tried afterwards, its median miss was 18%. We found none at In or H, or in a film. Sites with no such form, which can be most of them, give no value. Two sites that lead to one form count once, and a quantity is over those that have it in all its methods. The methods share their atoms, so they can agree on a difference that is only the sample's scatter."], "members": [{"member": "In:Ga:Zn = 5:1:3, cooled at 10 K/ps", "note": "Over 13 values, with a standard error of about 4.4. In 9, the form leaves a lasting rearrangement of the film. In 3, the form lies over another that a wider search found at its site."}, {"member": "In:Ga:Zn = 5:1:6, cooled at 10 K/ps", "note": "Over 14 values, with a standard error of about 4.4. In 4, the form leaves a lasting rearrangement of the film. In 1, the form lies over another that a wider search found at its site.", "r²SCAN": 37.1, "LAK": 37.7, "HSE06": 37.7}]}, {"quantity": "the mean over a film of the size of ⁷¹Ga's C_Q at a metal with a share of the trapped electrons at charge 0, in MHz", "methods_and_checks": ["Plane-wave PAW DFT in VASP 6.6.1, with the potentials In_d, Ga_d_GW, Zn, O and H, at 450 eV, in a periodic amorphous cell of about 72 metal atoms, made self-consistent at the one k-point (¼, ¼, ¼). Each run begins with a rough one in PBEsol, which in a charged cell gives a BRMIX warning, as it starts from neutral atoms. Every run is a single point at a structure that r²SCAN relaxed in our DFT code, in a cell that a learned potential had quenched. A defect's structure is a minimum from a search about one site. It needn't be the lowest there, nor its charge the stable one. The cell has one defect for about 100 O, and a uniform background cancels any charge. Its O are matched to the perfect film's by the least movement, which also names any vacant site, and a distance from the defect is from the nearest of that site and its H. r²SCAN and LAK are meta-GGAs, and HSE06 is a screened hybrid. A quadrupole coupling, as NMR sees it, is C_Q = eQV_zz/h, where V_zz is the largest principal value in size of the electric field gradient at the nucleus, with the atoms at rest and no spin. η is that tensor's asymmetry, from 0 to 1, and near 1 the sign of C_Q means little. Q is 2.85783 for ²H, −25.58 for ¹⁷O, 772 for ¹¹⁵In, 107 for ⁷¹Ga and 122 for ⁶⁷Zn, in mb (Pyykkö, Mol. Phys. 116, 1328, 2018), the last good to 8%. The cores are frozen, so their polarisation is left out. The atoms described are any H, any hydroxyl's O, the nearest metal to any H on metal and, where electrons are trapped, the nearby metal or pair of metals whose spheres gain most s electrons in r²SCAN. Beside an H, those must also match the metals that hold the electrons in our DFT code. If that leaves no O or no metal, the most changed one is added, which is that within 4 Å whose 1s level the defect moves most, up or down. In, Ga and Zn count as bonded to O within 2.65, 2.35 and 2.5 Å, and to H within 2.45, 2.2 and 2.25, and H to O within 1.3. Against PySCF's r²SCAN with all electrons in 11 small molecules, the gradients at In, Ga and Zn were on average 10 to 12% too small with the usual potentials, and 2 to 4% with semicore ones, which free the next s and p shells. With either they were about 4% too small at O, and 3% too large at H. In four cells of amorphous InGaZnO₄, semicore potentials raised In's by 10%, Ga's by 9% and Zn's by 4%. No value here is corrected for that. In five defects' cells with the usual potentials, a cutoff of 600 eV or four k-points moved an element's in r²SCAN by under 1% on average. No larger cell was tried, and no second code has repeated a film. Against seven measured couplings of Zn, Ga and O in crystalline oxides and hydroxides, r²SCAN's median miss was 20%, which misses our bar of 15%, LAK's 20% and HSE06's 18%. r²SCAN's were 20 to 26% too small at three Ga, 43% at the one Zn, and up to 17% too large at three O. With semicore potentials, which we tried afterwards, its median miss was 18%. We found none at In or H, or in a film. Sites with no such form, which can be most of them, give no value. Two sites that lead to one form count once, and a quantity is over those that have it in all its methods. The methods share their atoms, so they can agree on a difference that is only the sample's scatter."], "members": [{"member": "In:Ga:Zn = 5:1:3, cooled at 10 K/ps", "note": "Over 5 values, with a standard error of about 2.5.", "r²SCAN": 17.4, "LAK": 18.0, "HSE06": 18.3}, {"member": "In:Ga:Zn = 5:1:6, cooled at 10 K/ps", "note": "Over 7 values, with a standard error of about 1.6. In 1, the form is shallow in r²SCAN, and may ionise in a larger cell. In 1, the form leaves a lasting rearrangement of the film.", "r²SCAN": 14.1, "LAK": 14.8, "HSE06": 14.8}], "agreement": {"margin": 3.6, "all methods": {"on_each_member's_sign": {"agree": 2, "disagree": 0}, "on_each_pair's_order": {"agree": 0, "disagree": 0, "too_close_to_tell": 1}}, "LAK against r²SCAN": {"on_each_member's_sign": {"agree": 2, "disagree": 0}, "on_each_pair's_order": {"agree": 0, "disagree": 0, "too_close_to_tell": 1}, "mean_difference": 0.65, "mean_absolute_difference_as_percent_of_the_mean_size": 4.1, "mean_absolute_difference_in_changes_between_members_as_percent_of_their_mean_size": null}, "HSE06 against r²SCAN": {"on_each_member's_sign": {"agree": 2, "disagree": 0}, "on_each_pair's_order": {"agree": 0, "disagree": 0, "too_close_to_tell": 1}, "mean_difference": 0.8, "mean_absolute_difference_as_percent_of_the_mean_size": 5.1, "mean_absolute_difference_in_changes_between_members_as_percent_of_their_mean_size": null}}}]}